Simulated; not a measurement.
{"formula": "Sr2CdWO6", "space_group": "P2_1/c", "property": "Bader charges", "method": {"name": "r²SCAN, with Bader's analysis of the density", "program": "our DFT code", "known_error": "In our tests on over 100 crystals, our DFT code's and VASP's mean charges of an element differed by 0.01 e in the median, and by about 0.3 e at most, in perchlorates, where our DFT code's match a calculation with all the electrons."}, "notes": ["A Bader charge is not an oxidation state: in a salt it's usually smaller, and in an alloy it also counts how the atoms share the space.", "Our own script averages the atoms' charges, and gives any maximum of the density on a bond between two like atoms of a non-metal or metalloid to those atoms.", "The values leave out spin–orbit coupling.", "The remaining notes are on the crystal's structure and ground state.", "In a wide-gap oxide of Ti, V, Nb, Ta, Mo or W, the gap in r²SCAN is typically 0 to 15% below the measured edge of absorption, by our tests.", "With spin–orbit coupling a gap in r²SCAN is usually too narrow, so it needn't be nearer the real one than the gap without."], "structure": {"cell": {"a": 5.734, "b": 5.853, "c": 9.958, "beta": 125.19}, "sites": [["Sr", "4e", 0.2394, 0.0436, 0.7486], ["Cd", "2a", 0, 0, 0], ["W", "2d", 0.5, 0, 0.5], ["O", "4e", 0.1907, 0.187, 0.4609], ["O", "4e", 0.2702, 0.7314, 0.4531], ["O", "4e", 0.3536, 0.0266, 0.2718]], "relaxed_in": "r²SCAN", "starting_structure": "a calculated one from the Materials Project"}, "values": {"mean_charges_e": {"Sr": 1.64, "Cd": 1.34, "W": 3.13, "O": -1.29}, "mean_basin_volumes_Å3": {"Sr": 16.3, "Cd": 13.7, "W": 8.5, "O": 13.6}}, "ground_state": {"method": "r²SCAN", "program": "our DFT code", "energy_above_hull_meV_per_atom": 0, "magnetic_order": "none"}, "run_times": {"this_property": ["Our DFT code, r²SCAN single point with Bader charges (20 atoms, 150 k-points): 14 s on 16 vCPUs (AMD EPYC)."]}}